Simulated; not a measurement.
{"formula": "KLiMnBr6", "space_group": "P312", "property": "effective masses", "method": {"name": "r²SCAN+U+rVV10 without spin–orbit coupling or phonons, as the bare bands' conductivity masses, averaged over each edge's carriers at 300 K", "program": "The DFT code and BoltzTraP2 26.3.1"}, "notes": ["A carrier's mass is the harmonic mean over directions.", "The distance to the next band is the least at one k-point, among the states within 0.1 eV of the edge.", "A density-of-states mass is that of one band with both spins which would hold as many carriers.", "The moments are held in their order, which a real crystal may have lost at 300 K. Another order, even of nearly the same energy, can halve or double a heavy mass.", "These masses can depend strongly on the U, and with the same U two codes differed by a quarter in one of our tests. Real carriers in such a crystal may hop as small polarons, which are left out.", "Coordinates of k are in the reciprocal axes of the conventional cell.", "The remaining notes are on the crystal's structure and ground state.", "In our tests on five chlorides and bromides, the gap in r²SCAN with a U was up to 1.5 eV too narrow.", "r²SCAN+U+rVV10 can choose the wrong magnetic order, or give one to a crystal that really has none."], "caution": "Some of these results are doubtful; see the notes after them.", "structure": {"cell": {"a": 6.671, "c": 7.034}, "sites": [["K", "1a", 0, 0, 0], ["Li", "1d", "1/3", "2/3", 0.5], ["Mn", "1f", "2/3", "1/3", 0.5], ["Br", "6l", 0.3785, 0.0194, 0.7063]], "relaxed_in": "r²SCAN+U+rVV10 (U = 1.7 eV on Mn)", "starting_structure": "a calculated one from the Alexandria database"}, "values": {"electron_mass_mₑ": 5.6, "electron_masses_by_direction_mₑ": {"in the ab plane": 6.7, "along c": 4.2}, "electron_density_of_states_mass_mₑ": 7.9, "effective_density_of_conduction_states_at_300_K_per_cm3": 5.6e+20, "conduction_bottom_at": "near k = (0.5, −0.25, 0.38)", "distance_to_the_next_conduction_band_of_its_spin_eV": 0.04, "distance_to_the_conduction_bottom_of_the_other_spin_eV": 2.3, "hole_mass_mₑ": 4.5, "hole_masses_by_direction_mₑ": {"in the ab plane": 3.6, "along c": 8.9}, "hole_density_of_states_mass_mₑ": 6.9, "effective_density_of_valence_states_at_300_K_per_cm3": 4.5e+20, "valence_top_at": "M", "distance_to_the_next_valence_band_of_its_spin_eV": 0.0, "distance_to_the_valence_top_of_the_other_spin_eV": 0.08}, "ground_state": {"method": "r²SCAN+U+rVV10", "program": "dft", "energy_above_hull_meV_per_atom": 121, "magnetic_order": "ferromagnetic", "kind_of_order_is_decided_in_this_method": false}, "notes_on_the_results": {"notes": ["HSE06 puts the conduction bottom near k = (0.67, −0.33, 0.33), so the electrons' masses may differ from these.", "HSE06 puts the valence top at Γ, so the holes' masses may differ from these.", "The gap of these bands, 0.65 eV, is well under HSE06's, 1.24, but HSE06 can overstate the gaps of such compounds, so either may be the nearer.", "The remaining notes are on the crystal's structure and ground state.", "The magnetic order is undecided, since the lowest states are too close to rank with confidence.", "The gap depends on the order: in r²SCAN+U+rVV10 and on the same k-points, another state, with opposed spins and no net moment, has a gap that is 0.07 eV wider."], "on_the_method": {"known_error": "We have no test on magnets or on bands as narrow as its electrons' and holes', whose masses depend strongly on the functional and the U, and whose real carriers often hop as small polarons."}}, "run_times": {"this_property": ["r²SCAN+U+rVV10 single point with band energies, 5 runs (9 atoms, 150 k-points, spin-polarised): from 10 s (bands at 34 k-points) to 65 s (bands at 320 k-points) on 16 vCPUs (Intel Xeon), summing to 2.7 min.", "r²SCAN+U+rVV10 single point with band energies (9 atoms, 150 k-points, bands at 1 k-point, spin-polarised): 23 s on 4 vCPUs (Intel Xeon).", "BoltzTraP2, band interpolation and Boltzmann transport (9 atoms, 12 bands, 311 irreducible k-points): 6 s on 4 vCPUs (Intel Xeon).", "Together these used 45 vCPU-minutes."]}}